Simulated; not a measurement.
{"formula": "Ni14AlP", "space_group": "P4/mmm", "property": "magnetic ground state among collinear orders", "method": {"name": "r²SCAN", "program": "dft", "known_error": "On metals of V to Ni other than oxides and halides in our tests, it told rightly whether a magnet has a net moment or is an antiferromagnet in 82 of 96, made strong magnets' net moments 14% too large on average, and gave moments to 13 of 22 that have no magnetic order. Its competing phases and elements may have used any of our builds. Put on one zero, their energies agreed within 0.13 meV per atom in nine of ten, but about one magnetic run in fifty ended in another state."}, "notes": ["The moments are spins alone, and a site's is that within a sphere whose radius is about 0.4 of its atom's shortest bond.", "A label such as Ni1 counts that element's sites, in the structure's order.", "Moments that are too large can reverse the polarisation's sign, as they do in iron.", "In our tests r²SCAN made most magnetic metals' net moments too large, a few by over half. A weak moment can be several times too large, and even a large one may not be real."], "caution": "Some of these results are doubtful; see the notes after them.", "values": {"magnetic_order": "ferromagnetic", "kind_of_order_is_decided_in_this_method": true, "net_moment_μB_per_formula_unit": 7.78, "magnetisation_T": 0.53, "site_moments_μB": {"Ni1": 0.76, "Ni2": 0.86, "Ni3": 0.39, "Ni4": 0.77, "Ni5": 0.58, "Al": -0.04}, "spin_polarisation_at_fermi_level_percent": -74, "list_of_orders": [{"order": "parallel spins", "energy_meV_per_magnetic_atom": -1.8}, {"order": "no moments", "energy_meV_per_magnetic_atom": 53}]}, "structure": {"cell": {"a": 4.952, "c": 6.912}, "sites": [["Ni", "1a", 0, 0, 0], ["Ni", "1c", 0.5, 0.5, 0], ["Ni", "2e", 0, 0.5, 0.5], ["Ni", "2f", 0, 0.5, 0], ["Ni", "8r", 0.2532, 0.2532, 0.2503], ["Al", "1b", 0, 0, 0.5], ["P", "1d", 0.5, 0.5, 0.5]], "relaxed_in": "r²SCAN", "starting_structure": "a calculated one from the Alexandria database"}, "ground_state": {"method": "r²SCAN", "program": "dft", "energy_above_hull_meV_per_atom": 93}, "notes_on_the_results": {"notes": ["By their coarse meshes of k-points, the list's energies can be several meV off.", "The polarisation is averaged over about 0.1 eV, and is negative since it favours the minority spin.", "This is the lowest state found from 11 collinear starts. The list's distances and energies, per magnetic atom, are from rougher runs with fewer k-points, on the structure relaxed from parallel spins. With the two compared states relaxed and with the full k-points, the best other state lies 53 meV per magnetic atom higher. The atoms that count as magnetic here are 6/7 of the Ni."]}}